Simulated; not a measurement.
{"formula": "Cs3Sb2I6Br3", "space_group": "P-3m1", "property": "relaxed structure and formation energy", "method": {"name": "r²SCAN+rVV10", "program": "our DFT code"}, "notes": ["The values with spin–orbit coupling rest on a further run, with no atom moved. All the others leave it out. In our tests on six compounds, our DFT code and VASP differed by 0.01 eV per atom on average in the coupling's effect on the formation energy.", "The hull is built from a list of measured and predicted phases of these elements, in the same method. Most of those were relaxed by a learned potential and then loosely by DFT, which in a few left the potential's cell as it was.", "A label such as Cs1 counts that element's sites, in the structure's order.", "Our list of phases has no other structure of this formula, so none was compared.", "The gap of a halide in r²SCAN+rVV10 is typically 25 to 35% too narrow, by our tests.", "With spin–orbit coupling a gap in r²SCAN+rVV10 is usually too narrow, so it needn't be nearer the real one than the gap without."], "structure": {"cell": {"a": 8.232, "c": 10.05}, "sites": [["Cs", "1a", 0, 0, 0], ["Cs", "2d", "1/3", "2/3", 0.3143], ["Sb", "2d", "1/3", "2/3", 0.8245], ["I", "6i", 0.165, 0.835, 0.6673], ["Br", "3e", 0.5, 0, 0]], "relaxed_in": "r²SCAN+rVV10", "before_relaxation": {"source": "a calculated one, made by putting other elements into a structure from the Materials Project or the Crystallography Open Database and relaxing it with the learned potential PET-OMat", "space_group": "P-3m1", "cell": {"a": 8.483, "c": 10.379}, "sites": [["Cs", "1a", 0, 0, 0], ["Cs", "2d", "1/3", "2/3", 0.3076], ["Sb", "2d", "1/3", "2/3", 0.8298], ["I", "6i", 0.169, 0.831, 0.6744], ["Br", "3e", 0.5, 0, 0]]}}, "values": {"formation_energy_eV_per_atom": -1.136, "energy_above_hull_meV_per_atom": 4, "cohesive_energy_eV_per_atom": 2.64, "band_gap_eV": 1.59, "gap_is_direct": false, "least_direct_gap_eV": 1.61, "density_g_per_cm3": 4.63, "volume_Å3_per_atom": 42.13, "magnetic_order": "none", "formation_energy_with_spin_orbit_eV_per_atom": -1.124, "band_gap_with_spin_orbit_eV": 1.47, "least_direct_gap_with_spin_orbit_eV": 1.49, "dimensions_of_bonding": 3, "is_polar": false, "nearest_neighbours_Å": {"Sb–I": 2.87, "Sb–Br": 2.96, "Cs–Br": 3.95, "Cs–I": 4.09}, "neighbours": {"Cs1": "6 I at 4.09 Å and 6 Br at 4.12 Å [CsI₆Br₆ cuboctahedron]", "Cs2": "3 Br at 3.95 Å and 9 I (6 at 4.12 and 3 at 4.28 Å) [CsBr₃I₉ cuboctahedron]", "Sb": "3 I at 2.87 Å and 3 Br at 2.96 Å", "I": "1 Sb at 2.87 Å and 4 Cs (1 at 4.09, 2 at 4.12 and 1 at 4.28 Å)", "Br": "2 Sb at 2.96 Å (180° apart) and 4 Cs (2 at 3.95 and 2 at 4.12 Å)"}, "lowest_mixture_of_other_formulas": [{"formula": "Cs3Sb2I9", "space_group": "P6_3/mmc", "share_of_atoms": 0.667, "formation_energy_eV_per_atom": -1.036, "structure_is_from": "the Materials Project"}, {"formula": "Cs3Sb2Br9", "space_group": "P-3m1", "share_of_atoms": 0.333, "formation_energy_eV_per_atom": -1.349, "structure_is_from": "the Materials Project"}], "energy_above_that_mixture_meV_per_atom": 4}, "notes_on_the_results": {"notes": ["DFT reaches this structure both by itself and after a learned potential has taken the relaxation's first steps. No distortion of lower symmetry was looked for, except any that an order of spins or orbitals brings, so the crystal may be unstable against one.", "Through its 3 I and 3 Br, Sb shares corners with 3 Sb (Sb–Br–Sb 180°). That count leaves out Cs.", "The formation energy is relative to bcc Cs, rhombohedral Sb, solid I₂ and solid Br₂.", "No moments survive from a start with parallel spins.", "The band gap is indirect, from a point near k = (0.13, 0.07, 0) to Γ. At their nearest, the two edges' k-points lie 0.16 Å⁻¹ apart. The least direct gap lies at Γ. Here k is in the reciprocal axes of the conventional cell."], "on_the_method": {"known_error": "On compounds with a large volume per atom in our tests, it missed measured formation enthalpies by 0.06 eV per atom and volumes by 1.7% on average. Its competing phases and elements may have used any of our builds. Put on one zero, their energies agreed within 0.13 meV per atom in nine of ten, but about one magnetic run in fifty ended in another state."}}, "run_times": {"relaxation_and_ground_state": ["The learned potential PET-MAD, first guess at the structure, which DFT may not use (14 atoms): 18 s on 4 vCPUs (Intel Xeon).", "Our DFT code, r²SCAN+rVV10 single point, 3 runs (14 atoms, 18 k-points): from 12 s to 35 s (spin-polarised) on 4 vCPUs (Intel Xeon), summing to 80 s.", "Our DFT code, r²SCAN+rVV10 relaxation, 3 runs (14 atoms): from 8 s (18 k-points, 6 steps) to 20 s (18 k-points, 8 steps) on 16 vCPUs, summing to 37 s.", "Our DFT code, r²SCAN+rVV10 single point with band energies, 2 runs (14 atoms, 18 k-points): 11 s (bands at 23 k-points) and 13 s (bands at 35 k-points) on 16 vCPUs (Intel Xeon).", "Our DFT code, r²SCAN+rVV10+SOC single point with band energies, 2 runs (14 atoms, 18 k-points): 23 s (with a search for the band edges over many further k-points) and 42 s (bands at 9 k-points) on 16 vCPUs (Intel Xeon).", "Together these used 40 vCPU-minutes."]}}